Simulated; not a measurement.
{"formula": "SrN", "space_group": "C2/m", "property": "electronic permittivity and Born charges", "method": {"name": "HSE06 perturbation theory, with the ions held, on the structure from r²SCAN, in its magnetic order and averaged over that order's domains", "program": "dft", "known_error": "In our tests of HSE06 on 15 magnetic insulators, beside four in which it gave no value or didn't finish, the electronic permittivity was typically 6% from the measured one, and no crystal's mean error was much over 10%, except in two compounds of Eu, whose values were 20 and 51% too high."}, "notes": ["The indices and the reflectance, at normal incidence, hold well below the gap and above the vibrations, and the polarisability is by Clausius and Mossotti's relation. A single permittivity is a mean over directions, and the single index and the reflectance follow from the mean electronic permittivity. The principal indices are listed lowest first, and the birefringence is their spread.", "Tensors have x along a and y in the plane of a and b, and a Born tensor is that of the atom at its site's listed position, with a row for each direction of the field. An element's sites are numbered in the structure's order.", "The structure's stability wasn't tested in HSE06.", "The remaining notes are on the crystal's structure and ground state.", "r²SCAN can choose the wrong magnetic order, or give one to a crystal that really has none."], "caution": "Some of these results are doubtful; see the notes after them.", "values": {"electronic_permittivity": 6.75, "refractive_index": 2.6, "principal_refractive_indices": [2.283, 2.688, 2.798], "birefringence": 0.515, "reflectance_below_the_gap": 0.197, "electronic_polarisability_Å3_per_formula_unit": 6.71, "electronic_permittivity_tensor": [[5.32, 0, -0.52], [0, 7.22, 0], [-0.52, 0, 7.72]], "born_charges_e": [{"site": "Sr1", "mean": 2.0, "tensor": [[2.19, 0, -0.35], [0, 2.33, 0], [-0.21, 0, 1.47]]}, {"site": "Sr2", "mean": 2.17, "tensor": [[1.57, 0, 0.33], [0, 2.32, 0], [0.48, 0, 2.61]]}, {"site": "N1", "mean": -2.86, "tensor": [[-2.16, 0, 0.07], [0, -3.46, 0], [0.17, 0, -2.96]]}, {"site": "N2", "mean": -1.31, "tensor": [[-1.61, 0, -0.05], [0, -1.19, 0], [-0.44, 0, -1.12]]}]}, "structure": {"cell": {"a": 13.495, "b": 3.79, "c": 6.704, "beta": 94.39}, "sites": [["Sr", "4i", 0.144, 0, 0.4114], ["Sr", "4i", 0.3459, 0, 0.1121], ["N", "4i", 0.2545, 0, 0.7515], ["N", "4i", 0.4781, 0, 0.4156]], "relaxed_in": "r²SCAN", "starting_structure": "a measured one from the Crystallography Open Database"}, "ground_state": {"method": "r²SCAN", "program": "dft", "energy_above_hull_meV_per_atom": 0, "magnetic_order": "antiferromagnetic"}, "notes_on_the_results": {"notes": ["Where the gap without exact exchange is narrow or closed, as it is here, HSE06's electronic permittivity can be far off.", "The remaining notes are on the crystal's structure and ground state.", "Where a spin is spread over several atoms, as here, the gap in r²SCAN was typically about half of HSE06's in our tests."]}, "run_times": {"this_property": ["HSE06 single point (16 atoms, 3×3×3 k-mesh, spin-polarised): 2.8 min on 16 vCPUs (AMD EPYC).", "HSE06 DFPT permittivity and Born charges with their ground state (16 atoms, 3×3×3 k-mesh, 4×4×4 k-mesh for the field's response in a reduced basis, 2×2×2 k-mesh for the exact exchange in that response, spin-polarised): 45 min on 32 vCPUs (AMD EPYC).", "Together these used 24 vCPU-hours."]}}